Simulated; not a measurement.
{"formula": "Mn2PdZn9", "space_group": "C2/m", "property": "Bader charges", "method": {"name": "r²SCAN, with Bader's analysis of the density", "program": "our DFT code", "known_error": "In our tests on over 100 crystals, our DFT code's and VASP's mean charges of an element differed by 0.01 e in the median, and by about 0.3 e at most, in perchlorates, where our DFT code's match a calculation with all the electrons."}, "notes": ["Sites are numbered by element in the order of the structure's list, and are given only where an element's atoms differ by 0.05 e or more.", "A Bader charge is not an oxidation state: in a salt it's usually smaller, and in an alloy it also counts how the atoms share the space.", "Our own script averages the atoms' charges, and gives any maximum of the density on a bond between two like atoms of a non-metal or metalloid to those atoms.", "Electrons between the atoms, as in an electride, count as an atom's unless the density has a maximum there.", "The remaining notes are on the crystal's structure and ground state.", "r²SCAN can give a metal moments that are too large, or that the real one lacks, and can choose the wrong order."], "structure": {"cell": {"a": 11.594, "b": 3.719, "c": 8.683, "beta": 115.75}, "sites": [["Mn", "4i", 0.0798, 0, 0.7416], ["Pd", "2a", 0, 0, 0], ["Zn", "2d", 0, 0.5, 0.5], ["Zn", "4i", 0.1671, 0, 0.5023], ["Zn", "4i", 0.2465, 0, 0.2453], ["Zn", "4i", 0.3337, 0, 0.0059], ["Zn", "4i", 0.4157, 0, 0.7519]], "relaxed_in": "r²SCAN", "starting_structure": "a calculated one from the Alexandria database"}, "values": {"mean_charges_e": {"Mn": 0.48, "Pd": -0.74, "Zn": -0.02}, "charges_of_unlike_sites_e": {"Zn1": -0.16, "Zn2": -0.12, "Zn3": -0.02, "Zn4": 0.04, "Zn5": 0.06}, "mean_basin_volumes_Å3": {"Mn": 12.8, "Pd": 18.0, "Zn": 13.9}}, "ground_state": {"method": "r²SCAN", "program": "our DFT code", "energy_above_hull_meV_per_atom": 49, "magnetic_order": "antiferromagnetic"}, "run_times": {"this_property": ["Our DFT code, r²SCAN single point with Bader charges (12 atoms, 525 k-points, spin-polarised): 1.7 min on 16 vCPUs (AMD EPYC)."]}}